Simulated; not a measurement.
{"formula": "RbRu(HF2)F4", "space_group": "P1", "property": "relaxed structure and formation energy", "method": {"name": "r²SCAN", "program": "dft", "known_error": "On oxides and halides in our tests, it missed measured formation enthalpies by 0.07 eV per atom and volumes by 1% on average. Its competing phases and elements may have used any of our builds. Put on one zero, their energies agreed within 0.13 meV per atom in nine of ten, but about one magnetic run in fifty ended in another state."}, "notes": ["A learned potential took the relaxation's first steps, and DFT finished it. No distortion of lower symmetry was looked for, except any that an order of spins or orbitals brings, so the crystal may be unstable against one.", "The hull is built from a list of measured and predicted phases of these elements, in the same method. Most of those were relaxed by a learned potential and then loosely by DFT, which in a few left the potential's cell as it was.", "In our tests the cohesive energies of 22 transition metals missed by 0.4 eV per atom on average, and a compound carries its elements' errors in proportion.", "A label such as F1 counts that element's sites, in the structure's order.", "The formation energy is relative to bcc Rb, hcp Ru, H₂ molecules and F₂ molecules.", "Our list of phases has no other structure of this formula, so none was compared.", "Its gap is called direct or indirect in the zone of the magnetic cell, which is twice as large as the crystal's primitive cell and folds its bands.", "The calculation leaves out spin–orbit coupling, which is strong on Ru, and can change or remove the moments, and with them the order and any gap.", "r²SCAN can choose the wrong magnetic order, or give one to a crystal that really has none."], "caution": "Some of these results are doubtful; see the notes after them.", "values": {"formation_energy_eV_per_atom": -2.196, "energy_above_hull_meV_per_atom": 32, "cohesive_energy_eV_per_atom": 3.82, "band_gap_eV": 0.87, "gap_is_direct": true, "least_direct_gap_eV": 0.87, "density_g_per_cm3": 3.64, "volume_Å3_per_atom": 15.26, "magnetic_order": "antiferromagnetic", "kind_of_order_is_decided_in_this_method": false, "net_moment_μB_per_formula_unit": 0.0, "dimensions_of_bonding": 3, "is_polar": true, "nearest_neighbours_Å": {"H–F": 1.12, "Ru–F": 1.86, "Rb–F": 2.84}, "neighbours": {"Rb": "10 F at 2.84 to 3.38 Å [3 more F at 4.00 to 4.06 Å]", "Ru": "6 F at 1.86 to 2.00 Å [RuF₆ octahedron]", "H": "2 F at 1.12 and 1.16 Å (178° apart)", "F1, F2 and F5": "1 Ru at 1.87 to 1.94 Å and 2 Rb at 2.84 to 3.17 Å", "F3": "1 H at 1.12 Å, 1 Ru at 2.00 Å and 1 Rb at 3.10 Å", "F4": "1 H at 1.16 Å, 1 Ru at 1.99 Å and 2 Rb at 3.08 and 3.38 Å", "F6": "1 Ru at 1.86 Å and 1 Rb at 2.95 Å"}, "shortest_distances_of_other_pairs_Å": {"Rb–Ru": 3.75}, "lowest_mixture_of_other_formulas": [{"formula": "RbRuF5", "space_group": "P2_12_12_1", "share_of_atoms": 0.778, "formation_energy_eV_per_atom": -2.394, "structure_is_by_analogy": true}, {"formula": "HF", "space_group": "Cmc2_1", "share_of_atoms": 0.222, "formation_energy_eV_per_atom": -1.647, "structure_is_from": "our own calculations"}], "energy_above_that_mixture_meV_per_atom": 32}, "structure": {"cell": {"a": 5.035, "b": 5.38, "c": 5.79, "alpha": 81.3, "beta": 83.8, "gamma": 62.48}, "sites": [["Rb", "1a", 0, 0, 0], ["Ru", "1a", 0.5387, 0.6166, 0.5256], ["H", "1a", 0.5315, 0.1225, 0.5228], ["F", "1a", 0.128, 0.8341, 0.4826], ["F", "1a", 0.4492, 0.4702, 0.835], ["F", "1a", 0.5382, 0.2961, 0.3917], ["F", "1a", 0.5344, 0.9389, 0.6587], ["F", "1a", 0.6173, 0.7673, 0.2147], ["F", "1a", 0.9445, 0.3999, 0.5761]], "relaxed_in": "r²SCAN", "before_relaxation": {"source": "a calculated one from the Alexandria database", "space_group": "P1", "cell": {"a": 5.133, "b": 5.452, "c": 5.821, "alpha": 83.45, "beta": 84.79, "gamma": 63.61}, "sites": [["Rb", "1a", 0, 0, 0], ["Ru", "1a", 0.5589, 0.6058, 0.5268], ["H", "1a", 0.5501, 0.1107, 0.526], ["F", "1a", 0.1576, 0.8234, 0.4697], ["F", "1a", 0.4508, 0.4816, 0.834], ["F", "1a", 0.5537, 0.2812, 0.3933], ["F", "1a", 0.5574, 0.9335, 0.6608], ["F", "1a", 0.6599, 0.7318, 0.2184], ["F", "1a", 0.9554, 0.3897, 0.5921]]}}, "notes_on_the_results": {"notes": ["The lowest orders that were compared lie within 1 meV per magnetic atom of each other, so in this method the crystal would order only below about 10 K, if at all, unless other pairs of spins couple more strongly.", "The magnetic order is undecided, since the lowest states are too close to rank with confidence.", "The gap depends on the order: in r²SCAN and on the same k-points, another state, with a net moment of 2.0 μB per formula unit, has a gap that is 0.12 eV narrower.", "Without a U, the gap in r²SCAN of a compound with moments on an open d shell can be several times too narrow."]}, "run_times": {"relaxation_and_ground_state": ["The learned potential PET-MAD, first guess at the structure, which DFT may not use (9 atoms): 8 s on 4 vCPUs (AMD EPYC).", "r²SCAN single point, 2 runs (9 atoms): 19 s (144 k-points, light settings) and 21 s (80 k-points, spin-polarised) on 4 vCPUs.", "r²SCAN single point, 15 runs (spin-polarised): from 7 s (9 atoms, 144 k-points, light settings) to 22 s (18 atoms, 144 k-points) on 16 vCPUs, summing to 3.2 min.", "r²SCAN relaxation (9 atoms, 150 k-points, spin-polarised, 9 steps): 29 s on 16 vCPUs (Intel Xeon).", "r²SCAN single point with band energies, 2 runs (18 atoms, 144 k-points, spin-polarised): 28 s (bands at 60 k-points) and 50 s (bands at 266 k-points) on 16 vCPUs (Intel Xeon).", "Together these used 83 vCPU-minutes."]}}